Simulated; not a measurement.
{"what": "The least recoil energy that knocks Al off a surface, as in sputtering and in the ion step of plasma atomic layer etching", "surface": "bare Al(110)", "kick": "It's given to the Al atom, along the outward normal.", "series": "Other records change the material, its ending, the modifier, its coverage, the kicked atoms or the angle.", "method": "Born–Oppenheimer molecular dynamics in plane-wave PAW DFT, with r²SCAN in VASP, a cutoff of 400 eV and no dipole correction. It has a shifted 2×2 mesh, Gaussian smearing of 0.2 eV, whose free energy it follows, and the PAW file Al.", "search": "The kicked atoms are given one common velocity, and the rest start still, at 0 K. Velocity Verlet moves them on VASP's forces, with no thermostat and a time step that keeps each move under about 0.1 Å. As bonds stretch, the electrons are solved again from spin-polarised starts, and a lower state is taken. A trial near the threshold then goes back to about where that state became the lower. The energy that it still gains is added to the outward motion of the kicked atoms and their ligands. A trial ends once the leading atom has turned back, or has come clear, with whatever it carries, by 2.5 Å more than the covalent radii's sum and at least 4 Å, or by 0.8 Å less once it's over the whole slab and pulled by under 0.2 eV/Å. One that does neither in 1.6 ps or 700 steps, or that nears the slab's next image, counts as not leaving. One that is clear counts as leaving if it has energy to spare. That is its kinetic energy along the normal, less the binding that remains and the numerical drift of the total energy, of which a hot molecule, or one with atoms that weren't kicked, is charged only its rise's share. The binding comes from the slab and the fragment calculated apart, each neutral and as it stands. Kicks are tried until one that takes it off and one that doesn't lie within 6%. That assumes that a stronger kick never does less, which can fail where the atom runs into others or can take them with it. Where that seemed likely, a weaker kick was tried too.", "limits": "This is one site and one direction, and counts only the first flight. What leaves is taken to be neutral, and the electrons stay in their lowest state that was found. Their total spin is free to change, which a real flight may be too quick for, and would then cost more. There are no vibrations, which would spread the threshold, and no spin–orbit coupling, which would lower it for a heavy open-shell atom. It isn't the ion energy at which sputtering begins, since an ion passes on only part of its energy, and that has to be turned outwards.", "check_against_measurements": "Three thresholds in r²SCAN were checked against electron-beam damage. A threshold's largest part is the energy to free an atom, which was checked by 24 elements' cohesive energies, without zero-point or spin–orbit terms. In r²SCAN those are a mean of 0.36 eV (6%) off, and the differences between elements 0.51 eV (25%), of which 94% have the right sign. The three thresholds meet the marks that were set beforehand, but those differences miss theirs, of 20%, so a comparison between elemental solids is rough. Al's own cohesive energy is 3.61 eV, 6.5% over the measured one (Kittel, 2005).", "slab": "Al₆₄, over 90 Å². The slab was cut from the bulk crystal, with 8 atomic layers. The lowest 3 are held at the bulk's places. Its lattice is r²SCAN+rVV10's, from our DFT code. Its free atoms were relaxed in r²SCAN in VASP, to a largest force of 0.04 eV/Å. The relaxation was local, and in this one cell, so it can miss a reconstruction of the real face.", "threshold_in_r²SCAN": {"eV": 5.26, "between_eV": [5.177, 5.462], "found": "where the spare energy vanishes, by interpolation", "the_Al_leaves_just_above_it_as": "Al", "ratio_to_the_frozen_removal_energy": 1.22}, "the_kicked_atoms": {"about": "In r²SCAN, before the kick. Bonds are judged by distance, up to 1.25 times the covalent radii's sum, but none is counted between a compound's cations, and only one for an H on a non-metal. Bader's charges scatter by about 0.1 e between like atoms.", "kicked_mass_Da": 27.0, "depth_of_the_Al_under_the_highest_atom_Å": 1.28, "bonds_to_the_rest_Å": {"Al–Al": [2.76, 2.76, 2.76, 2.76, 2.82, 2.82, 2.85, 2.85, 2.85, 2.85, 2.88]}, "in_the_way": "Going straight, a kicked Al would pass 2.44 Å from Al 56. They're 2.76 Å apart at rest, and their covalent radii sum to 2.42.", "Bader_charges_e": {"the_kicked_Al": 0.15, "mean_of_the_atoms_that_hold_it": {"Al": -0.04}}}, "frozen_removal_energy": {"about": "The energy to take the kicked atoms far away with every atom frozen, theirs and the slab's, as single points on the r²SCAN structure. The slab and the free atoms are each neutral, and each the lowest that a few starting spins led to. The other methods start from r²SCAN's electronic states, and only rVV10 has long-range dispersion. Nothing relaxes, so it's more than a desorption energy.", "eV": {"r²SCAN": 4.32, "r²SCAN+rVV10": 4.49, "PBEsol": 4.56, "RPBE": 3.72}, "the_methods": "agree that it costs energy", "spread_eV": 0.84, "spread_%_of_r²SCAN's": 19.6, "moments_in_r²SCAN_μB": {"free Al": 1, "the slab that is left": 0.09}}, "trials_in_r²SCAN": [{"kick_eV": 5.177, "outcome": "Al comes clear, but would fall back", "after_fs": 163, "steps_calculated": 70, "highest_rise_Å": 5.91, "kinetic_energy_along_the_normal_eV": 0.15, "binding_that_remains_eV": 0.24, "spare_eV": -0.1, "drift_of_the_total_energy_%_of_the_kick": 0.4}, {"kick_eV": 5.462, "outcome": "Al leaves", "after_fs": 143, "steps_calculated": 67, "highest_rise_Å": 5.93, "kinetic_energy_along_the_normal_eV": 0.48, "binding_that_remains_eV": 0.24, "spare_eV": 0.23, "drift_of_the_total_energy_%_of_the_kick": 0.3}, {"kick_eV": 6.345, "outcome": "Al leaves", "after_fs": 113, "steps_calculated": 65, "highest_rise_Å": 5.82, "kinetic_energy_along_the_normal_eV": 1.56, "binding_that_remains_eV": 0.26, "spare_eV": 1.28, "drift_of_the_total_energy_%_of_the_kick": 0.3}], "the_slowest_flight_that_left": {"about": "In r²SCAN, after the kick of 5.462 eV. The rise, the kinetic energy and the pull are along the normal, for the centre of mass of the kicked atoms with any ligands that hung on them, less any that have broken away. Their moment is that within the PAW spheres, which hold only part of it.", "columns": ["fs", "rise_Å", "kinetic_energy_eV", "the_cell's_potential_energy_eV", "pull_back_eV_per_Å", "moment_μB"], "rows": [[8.59, 0.53, 5.06, 0.4, 1.24, 0.0], [17.82, 1.07, 4.46, 0.92, 0.77, 0.0], [25.88, 1.52, 4.28, 0.95, 0.1, 0.0], [35.66, 2.06, 4.23, 0.93, 0.21, 0.0], [43.9, 2.5, 4.03, 1.2, 0.68, 0.0], [54.2, 3.04, 3.55, 1.74, 1.06, 0.0], [65.33, 3.58, 2.93, 2.3, 1.23, 0.0], [75.57, 4.02, 2.37, 2.79, 1.27, 0.0], [89.58, 4.56, 1.71, 3.44, 1.18, 0.0], [106.39, 5.09, 1.12, 4.0, 0.99, 0.0], [123.64, 5.53, 0.74, 4.32, 0.75, 0.0]], "hardest_pull_eV_per_Å": 1.28, "at_a_rise_of_Å": 0.62, "as_Al_comes_clear": {"angle_from_the_normal_deg": 0, "kinetic_energy_of_its_sideways_motion_eV": 0.0, "kinetic_energy_of_the_slab_eV": 0.45, "largest_move_of_an_atom_of_the_slab_Å": 0.31}}, "least_energy_of_a_particle_that_could_give_the_kick": {"about": "By the kinematics of one elastic head-on collision, from the r²SCAN threshold. They hold only for one direct hit from behind the atom, as by an electron that has crossed a thin foil, and aren't thresholds for a plasma's ions.", "an_ion_eV": {"He": 11.7, "Ne": 5.38, "Ar": 5.47, "Kr": 7.14, "Xe": 9.31}, "an_electron_keV": 61.1}, "tests_of_the_method": {"The frozen removal energy in r²SCAN on a shifted 3×4 mesh": {"eV": 4.29, "difference_eV": -0.02, "difference_%": -0.6}}, "structure": {"about": "In Å, with atoms counted from 0.", "cell": [[11.281, 0.0, 0.0], [0.0, 7.977, 0.0], [0.0, 0.0, 23.9]], "symbols": ["Al", "Al", "Al", "Al", "Al", "Al", "Al", "Al", "Al", "Al", "Al", "Al", "Al", "Al", "Al", "Al", "Al", "Al", "Al", "Al", "Al", "Al", "Al", "Al", "Al", "Al", "Al", "Al", "Al", "Al", "Al", "Al", "Al", "Al", "Al", "Al", "Al", "Al", "Al", "Al", "Al", "Al", "Al", "Al", "Al", "Al", "Al", "Al", "Al", "Al", "Al", "Al", "Al", "Al", "Al", "Al", "Al", "Al", "Al", "Al", "Al", "Al", "Al", "Al"], "positions": [[1.41, 1.994, 2.0], [1.41, 5.983, 2.0], [4.23, 1.994, 2.0], [4.23, 5.983, 2.0], [7.051, 1.994, 2.0], [7.051, 5.983, 2.0], [9.871, 1.994, 2.0], [9.871, 5.983, 2.0], [2.82, 3.988, 3.41], [2.82, 0.0, 3.41], [5.64, 3.988, 3.41], [5.64, 0.0, 3.41], [8.461, 3.988, 3.41], [8.461, 0.0, 3.41], [0.0, 3.988, 3.41], [0.0, 0.0, 3.41], [4.23, 5.983, 4.82], [4.23, 1.994, 4.82], [7.051, 5.983, 4.82], [7.051, 1.994, 4.82], [9.871, 5.983, 4.82], [9.871, 1.994, 4.82], [1.41, 5.983, 4.82], [1.41, 1.994, 4.82], [5.64, 0.0, 6.252], [5.64, 3.988, 6.252], [8.461, 0.0, 6.252], [8.461, 3.988, 6.252], [0.0, 0.0, 6.252], [0.0, 3.988, 6.252], [2.82, 0.0, 6.251], [2.82, 3.989, 6.251], [7.051, 1.994, 7.736], [7.051, 5.983, 7.736], [9.871, 1.994, 7.736], [9.871, 5.983, 7.736], [1.41, 1.994, 7.736], [1.41, 5.983, 7.736], [4.23, 1.994, 7.736], [4.23, 5.983, 7.736], [8.461, 3.988, 9.138], [8.461, 0.0, 9.138], [0.0, 3.988, 9.138], [0.0, 0.0, 9.138], [2.82, 3.988, 9.138], [2.82, 0.0, 9.138], [5.641, 3.988, 9.138], [5.641, 0.0, 9.138], [9.871, 5.983, 10.615], [9.871, 1.994, 10.615], [1.41, 5.983, 10.615], [1.41, 1.994, 10.615], [4.23, 5.983, 10.615], [4.23, 1.994, 10.615], [7.05, 5.983, 10.615], [7.05, 1.994, 10.615], [0.0, 0.0, 11.896], [0.0, 3.988, 11.896], [2.82, 0.0, 11.896], [2.82, 3.988, 11.896], [5.64, 0.0, 11.896], [5.64, 3.988, 11.896], [8.461, 0.0, 11.896], [8.461, 3.988, 11.896]], "held_atoms": [0, 1, 2, 3, 4, 5, 6, 7, 8, 9, 10, 11, 12, 13, 14, 15, 16, 17, 18, 19, 20, 21, 22, 23], "kicked_atoms": [48], "direction_of_the_kick": [0, 0, 1], "moves_of_over_0.2_Å_by_the_end_of_the_trial_at_5.462_eV": {"Al 48": [0.0, 0.0, 5.93], "Al 56": [-0.04, -0.12, 0.28], "Al 57": [-0.04, 0.12, 0.28], "Al 62": [0.04, -0.13, 0.28], "Al 63": [0.04, 0.12, 0.28]}}, "run_times": ["r²SCAN relaxation in VASP (64 atoms): 599 s on 32 vCPUs (AMD EPYC).", "single point in VASP (r²SCAN), 7 runs (63 to 64 atoms): 118 to 462 s each on 32 vCPUs (AMD EPYC, Intel Xeon).", "single points of a free atom or molecule in VASP, in several spin states (r²SCAN) (1 atoms): 30 s on 16 vCPUs (AMD EPYC).", "a leg of a r²SCAN trajectory in VASP, 3 runs (64 atoms): 2,928 to 3,692 s each on 32 vCPUs (AMD EPYC, Intel Xeon).", "single points in VASP (r²SCAN, r²SCAN+rVV10, PBEsol, RPBE), 2 runs (63 to 64 atoms): 180 to 207 s each on 32 vCPUs (Intel Xeon).", "single points of a free atom or molecule in VASP, in several spin states (r²SCAN, r²SCAN+rVV10, PBEsol, RPBE) (1 atoms): 40 s on 16 vCPUs (AMD EPYC).", "r²SCAN single point in VASP, with Bader's charges by critic2 (64 atoms): 140 s on 32 vCPUs (AMD EPYC)."]}